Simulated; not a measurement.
{"formula": "YWB4", "space_group": "Pbam", "property": "Seebeck coefficient against doping and temperature", "of": {"carriers": "holes"}, "method": {"name": "Boltzmann equation at a constant relaxation time, on r²SCAN's bands with spin–orbit coupling", "program": "The DFT code and BoltzTraP2 26.3.1", "known_error": "In our tests on 18 doped crystals with gaps under 1 eV in r²SCAN, it missed 76 measured coefficients by 24 μV/K in the median, and nine in ten by under 100. Our checks add no k-points between the lines that a note describes, so a value can occasionally be off by several times what they show, above all where many bands cross near an edge, as in a supercell."}, "notes": ["Each mass is that of one parabolic band with as many holes and the same conductivity or Seebeck coefficient. Those are of the holes alone, and count the undoped crystal's own among them.", "While one sign of carrier conducts, the coefficient depends on how the relaxation time changes with energy, and not on its length. The second set of values has scattering in proportion to the density of states, which in doped crystals missed measurements by more, nearly always falling short, and sometimes had the wrong sign.", "Doping only moves the Fermi level in the static crystal's bands, which is crude at 10²¹ per cm³. Phonon drag and polarons are left out, and whether the crystal can be so doped or so heated isn't calculated.", "The remaining notes are on the crystal's structure and ground state.", "In an intermetallic compound, boride, carbide or silicide of a transition metal, the gap in r²SCAN can be too wide as well as too narrow."], "caution": "Some of these results are doubtful; see the notes after them.", "structure": {"cell": {"a": 6.03, "b": 11.653, "c": 3.62}, "sites": [["Y", "4g", 0.1272, 0.1494, 0], ["W", "4g", 0.1297, 0.4161, 0], ["B", "4h", 0.024, 0.693, 0.5], ["B", "4h", 0.1136, 0.5472, 0.5], ["B", "4h", 0.1341, 0.9681, 0.5], ["B", "4h", 0.214, 0.8139, 0.5]], "relaxed_in": "r²SCAN", "starting_structure": "a calculated one from the Materials Project"}, "values": {"net_doping_per_cm3": [1e+18, 1e+19, 1e+20, 1e+21], "seebeck_coefficient_microvolt_per_K": {"300 K": [486, 322, 146, 40], "600 K": [-1, 142, 223, 95], "900 K": [-65, -44, 126, 141]}, "seebeck_coefficient_with_scattering_by_density_of_states_microvolt_per_K": {"300 K": [430, 254, 100, -22], "600 K": [127, 203, 168, 15], "900 K": [33, 48, 134, 57]}, "seebeck_coefficient_by_axis_microvolt_per_K": {"a": {"300 K": [426, 302, 140, 54], "600 K": [-218, -66, 217, 107], "900 K": [-216, -201, -19, 145]}, "b": {"300 K": [310, 307, 139, 103], "600 K": [-369, -276, 220, 186], "900 K": [-289, -281, -126, 232]}, "c": {"300 K": [504, 326, 147, 35], "600 K": [144, 242, 224, 88], "900 K": [56, 76, 191, 134]}}, "conductivity_over_relaxation_time_1e18_per_ohm_m_s": {"300 K": [0.072, 0.68, 6.2, 35], "600 K": [0.95, 1.1, 4.7, 28], "900 K": [4.2, 4.1, 4.9, 22]}, "conductivity_over_relaxation_time_by_axis_1e18_per_ohm_m_s": {"a": {"300 K": [0.031, 0.28, 2.2, 15], "600 K": [0.65, 0.59, 1.8, 11], "900 K": [3.2, 3.0, 2.6, 9.1]}, "b": {"300 K": [0.0073, 0.06, 0.51, 3.7], "600 K": [0.35, 0.27, 0.46, 3.7], "900 K": [1.9, 1.8, 1.2, 3.8]}, "c": {"300 K": [0.18, 1.7, 16, 85], "600 K": [1.9, 2.4, 12, 68], "900 K": [7.4, 7.5, 11, 52]}}, "undoped_seebeck_coefficient_microvolt_per_K": {"300 K": 59, "600 K": -20, "900 K": -68}, "undoped_seebeck_coefficient_with_scattering_by_density_of_states_microvolt_per_K": {"300 K": 248, "600 K": 114, "900 K": 32}, "undoped_seebeck_coefficient_by_axis_microvolt_per_K": {"a": {"300 K": -254, "600 K": -232, "900 K": -217}, "b": {"300 K": -530, "600 K": -375, "900 K": -290}, "c": {"300 K": 268, "600 K": 129, "900 K": 54}}, "undoped_conductivity_over_relaxation_time_1e18_per_ohm_m_s": {"300 K": 0.021, "600 K": 0.95, "900 K": 4.2}, "undoped_conductivity_over_relaxation_time_by_axis_1e18_per_ohm_m_s": {"a": {"300 K": 0.014, "600 K": 0.67, "900 K": 3.2}, "b": {"300 K": 0.0072, "600 K": 0.36, "900 K": 1.9}, "c": {"300 K": 0.041, "600 K": 1.8, "900 K": 7.4}}, "undoped_carriers_of_each_sign_per_cm3": {"300 K": 1.7e+17, "600 K": 9.8e+18, "900 K": 5.7e+19}, "fermi_level_below_the_valence_band_top_eV": {"300 K": [-0.09, -0.03, 0.05, 0.22], "600 K": [-0.12, -0.1, 0.0, 0.18], "900 K": [-0.13, -0.12, -0.07, 0.12]}, "conductivity_mass_in_electron_masses": {"300 K": [0.41, 0.42, 0.46, 0.81], "600 K": [0.57, 0.57, 0.61, 1.0], "900 K": [0.9, 0.9, 0.93, 1.3]}, "seebeck_mass_in_electron_masses": {"300 K": [1.2, 1.2, 1.3, 1.4], "600 K": [1.3, 1.3, 1.4, 1.7], "900 K": [1.6, 1.6, 1.7, 1.9]}, "highest_power_factor_over_relaxation_time_1e10_W_per_m_K2_s": {"300 K": 13, "600 K": 28, "900 K": 43}, "doping_at_that_power_factor_per_cm3": {"300 K": 9e+19, "600 K": 3e+20, "900 K": 1e+21}, "seebeck_coefficient_at_that_power_factor_microvolt_per_K": {"300 K": 151, "600 K": 154, "900 K": 141}, "gap_of_these_bands_eV": 0.28}, "ground_state": {"method": "r²SCAN", "program": "dft", "energy_above_hull_meV_per_atom": 0, "magnetic_order": "none"}, "notes_on_the_results": {"notes": ["The undoped crystal's own electrons and holes change the coefficient by 10 μV/K or more up to 10¹⁸ per cm³ at 300 K, up to 10¹⁹ at 600 K and up to 10²⁰ at 900 K, and the second set's often at heavier doping and lower temperature too. Those values, of which some even have their sign reversed, hang on the gap, and on giving electrons and holes the same relaxation time. r²SCAN usually makes a gap too narrow. HSE06 gives these bands a gap of 0.44 eV.", "The bands have a gap of 0.28 eV, against a gap of 0.29 eV without spin–orbit coupling.", "Within 0.3 eV of their top, the valence bands have maxima at a point near k = (0.47, 0, 0) (2 valleys), at a point near k = (0, 0.5, 0.33) (2 valleys, 0.26 eV lower), at the zone-boundary point k = (0.5, 0.5, 0.5) (one valley, shared by 2 bands, 0.27 eV lower) and at a point near k = (0.28, 0, 0.31) (4 valleys, 0.28 eV lower). Here k is in the reciprocal axes of the conventional cell. Valleys with a barrier of under 15 meV between them count as one. Where two bands cross, the interpolation can make the crossing look like a valley.", "The sums count the calculated bands' states within 1.2 eV of the band edges, with BoltzTraP2's limit on the Fermi function's argument (fd._FD_XMAX) set to 60. For the second set, our script finds the mean squared velocity at each energy in bins of 0.005 meV, on up to eight randomly shifted k-meshes.", "BoltzTraP2 interpolated the bands from 721 k-points that symmetry leaves distinct, and misses further points near the edges by about 1 meV. The crystal's lattice planes lie up to 11.7 Å apart, so each k-point near a band edge was put on a line of 12 across the zone, at right angles to those planes. As a check, the sums were repeated with lines of half as many, and with a Fourier series that is smoother from one line to the next, and on a coarser mesh of the interpolated bands, each time with other random shifts. That changes the given tables of Seebeck coefficients and conductivities by 2% or less, with a coefficient's size taken as at least 86 μV/K and at most 500.", "The undoped values hang on the gap, and the coefficient above all on the assumption that electrons and holes have the same relaxation time. At 600 and 900 K the two sets disagree even in its sign, so the bands alone don't settle it.", "The values without an axis are for grains of all orientations side by side. It can conduct under 5% as well along b as it does at best, so the coefficient there is of little use, and a few carriers of the other sign can set it.", "The highest power factor is sought among the dopings of 10¹⁷ to 10²¹ per cm³ that give the coefficient the carriers' own sign, and leave the Fermi level within 0.5 eV of the gap. At 900 K it is still rising at one of those limits."]}, "run_times": {"this_property": ["r²SCAN+SOC single point with band energies, 7 runs (24 atoms, 72 k-points): from 26 s (bands at 40 k-points) to 2.4 min (bands at 138 k-points) on 16 vCPUs, summing to 8.6 min.", "BoltzTraP2, band interpolation and Boltzmann transport, 4 runs (24 atoms, 12 bands): from 19 s to 48 s (both of those: 721 irreducible k-points) on 4 vCPUs (Intel Xeon), summing to 2.2 min.", "BoltzTraP2, band interpolation and search for valleys (24 atoms, 12 bands, 451 irreducible k-points): 14 s on 4 vCPUs (AMD EPYC).", "Together these used 2.5 vCPU-hours."]}}